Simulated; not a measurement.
{"formula": "MgCo4As2", "space_group": "P4_2/mnm", "property": "magnetic ground state among collinear orders", "method": {"name": "r²SCAN", "program": "dft", "known_error": "On metals of V to Ni other than oxides and halides in our tests, it told rightly whether a magnet has a net moment or is an antiferromagnet in 82 of 96, made strong magnets' net moments 14% too large on average, and gave moments to 13 of 22 that have no magnetic order. Its competing phases and elements may have used any of our builds. Put on one zero, their energies agreed within 0.13 meV per atom in nine of ten, but about one magnetic run in fifty ended in another state."}, "notes": ["The moments are spins alone, and a site's is that within a sphere whose radius is about 0.4 of its atom's shortest bond.", "Moments that are too large can reverse the polarisation's sign, as they do in iron.", "r²SCAN puts the magnetic metals Cr, Fe and Co too low in energy beside many of their compounds, so one that has been made can seem unstable, most of all where that element is among its competing phases.", "In our tests r²SCAN made most magnetic metals' net moments too large, a few by over half. A weak moment can be several times too large, and even a large one may not be real."], "caution": "Some of these results are doubtful; see the notes after them.", "structure": {"cell": {"a": 7.057, "c": 3.749}, "sites": [["Mg", "2a", 0, 0, 0], ["Co", "8i", 0.1529, 0.5855, 0], ["As", "4f", 0.2795, 0.2795, 0]], "relaxed_in": "r²SCAN", "starting_structure": "a calculated one from the Alexandria database"}, "values": {"magnetic_order": "ferromagnetic", "kind_of_order_is_decided_in_this_method": true, "net_moment_μB_per_formula_unit": 4.96, "magnetisation_T": 0.62, "site_moments_μB": {"Co": 1.36}, "spin_polarisation_at_fermi_level_percent": -10, "list_of_orders": [{"order": "parallel spins", "energy_meV_per_magnetic_atom": 0}, {"order": "spins opposed in none of the Co–Co pairs at 2.47 Å, none at 2.56 Å, all at 2.61 Å and all at 4.32 Å", "energy_meV_per_magnetic_atom": 20}, {"order": "spins opposed in none of the Co–Co pairs at 2.47 Å, none at 2.56 Å, half at 2.61 Å and half at 4.32 Å", "energy_meV_per_magnetic_atom": 24}, {"order": "spins opposed in none of the Co–Co pairs at 2.47 Å, half at 2.56 Å, none at 2.61 Å and none at 4.32 Å", "energy_meV_per_magnetic_atom": 58}, {"order": "spins opposed in all of the Co–Co pairs at 2.47 Å, half at 2.56 Å, all at 2.61 Å and all at 4.32 Å", "energy_meV_per_magnetic_atom": 83}]}, "ground_state": {"method": "r²SCAN", "program": "dft", "energy_above_hull_meV_per_atom": 164}, "notes_on_the_results": {"notes": ["By their coarse meshes of k-points, the list's energies can be several meV off.", "The polarisation is averaged over about 0.1 eV, and is negative since it favours the minority spin.", "This is the lowest state found from 18 collinear starts. The list's distances and energies, per Co, are from rougher runs with fewer k-points, on the structure relaxed from parallel spins. With the two compared states relaxed and with the full k-points, the best other state (spins opposed in none of the pairs at 2.47 Å, none at 2.56 Å, half at 2.61 Å and half at 4.32 Å) lies 7.1 meV per Co higher. The list leaves out further states, from +60 up.", "The best other state, which lay at +24 meV per Co in the rougher runs, has relaxed into a structure that differs from the ground state's by a strain of up to 1.8% and shifts of up to 0.07 Å. A start with parallel spins that is relaxed from there reaches no clearly lower form."]}}